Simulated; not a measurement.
{"formula": "GeSe", "space_group": "Pnma", "property": "point defect", "of": {"defect": "As on Se's site"}, "method": {"name": "r²SCAN+rVV10 supercell at one k-point, searched from several starting structures in PBEsol, corrected for its size, and set against HSE06's band edges, with the energies of the states that are stable or nearly so from a larger supercell of 96 atoms", "program": "VASP 6.6.1, with our DFT code for the band edges and the permittivity, and pydefect 0.10.1 for the correction", "known_error": "Twenty-four acceptors' levels were 0.26 eV from measured ones on average, and mostly too deep; formation energies were 0.5 eV off for Schottky and Frenkel pairs, nearly all in halides, and a like calculation of neutral oxygen vacancies was 0.8 eV off; those tests had no larger supercell, with which 21 acceptors' error fell from 0.22 to 0.16 eV."}, "notes": ["Charges from +1 to −1 were calculated, in a supercell of 48 atoms whose images lie 9.9 Å apart. There, at one mean-value k-point, away from Γ, VASP relaxed 16 defect structures with PBEsol, and then, with r²SCAN+rVV10, the best at each charge that the defect held. A relaxation stops, often at its first step in the second functional, once it is predicted to gain under 4 meV more in the first or 8 meV in the second, and that gain is counted. One that runs out of steps may have up to 50 meV left. The size correction (after Kumagai and Oba) uses a static permittivity of 17 to 22 by axis.", "The remaining notes are on the crystal's structure and ground state.", "A real form can lie above another if it is made at high pressure or temperature. DFT can also misrank two forms, as r²SCAN puts rutile above anatase, and hcp Co above bcc."], "caution": "Some of these results are doubtful; see the notes after them.", "values": {"host_band_gap_eV": 1.36, "stable_charges": [0, -1], "transition_levels": [{"charges": "0/-1", "above_valence_band_eV": 0.05, "below_conduction_band_eV": 1.31, "kind": "probably a shallow acceptor"}], "formation_energy_with_fermi_level_at_valence_band_top_eV": {"+1": 1.37, "0": 1.24, "-1": 1.29}, "formation_energy_with_fermi_level_in_mid_gap_eV": 0.61, "growth_for_these_energies": {"favours_the_defect": "most", "chemical_potentials_from_elements_at_0_K_eV": {"As": -0.16, "Se": -0.45}, "in_equilibrium_with": ["the phases into which the crystal would decompose, in its place", "elemental Ge", "solid GeAsSe from the Materials Project"]}, "unpaired_electrons": {"0": 1, "-1": 0}}, "structure": {"cell": {"a": 10.957, "b": 3.798, "c": 4.547}, "sites": [["Ge", "4c", 0.1242, 0.25, 0.1164], ["Se", "4c", 0.3518, 0.25, 0.9896]], "relaxed_in": "r²SCAN+rVV10", "starting_structure": "a measured one from the Crystallography Open Database"}, "ground_state": {"method": "r²SCAN+rVV10", "program": "our DFT code", "energy_above_hull_meV_per_atom": 29, "magnetic_order": "none"}, "notes_on_the_results": {"notes": ["Aligned by the mean electrostatic potential, HSE06's valence-band top lies 0.13 eV below r²SCAN+rVV10's, and its conduction-band bottom 0.20 eV above r²SCAN+rVV10's, whose gap is 1.02 eV with the supercell's settings. Unless it is said below, a deep level stays put while those edges move, so its depth changes by that edge's shift.", "With r²SCAN+rVV10, VASP also relaxed the states that are stable or nearly so in a larger supercell, of 96 atoms whose images lie 14.2 Å apart, and corrected them likewise. That changed their energies by +0.14 eV at +1, +0.05 eV at 0 and −0.01 eV at −1. The results include those changes, while the structures and any other state's energy are the first cell's. Counting from the valence-band top, the first cell alone gave (0/−1) at 0.11 eV.", "No positive state was found to be stable in the gap (though the crossing (+1/0) lies only 0.14 eV inside the valence band). At a charge of 0 the hole has a wide orbital made of the band's own states, so that hole's energy is counted from the valence-band top, and moves with it from r²SCAN to HSE06.", "At a charge of −1, it has 3 Ge at 2.49 to 2.53 Å, where Se had 3 Ge at 2.56 Å. At a charge of 0, with one unpaired electron, it has 3 Ge at 2.49 to 2.54 Å, where Se had 3 Ge at 2.56 Å.", "At a charge of +1 it or the atoms near it can rearrange, but the best such structure that was found misses being stable by 0.14 eV where it comes nearest: it has 3 Ge at 2.54 to 2.57 Å and 1 Se at 2.61 Å, where Se had 3 Ge at 2.56 Å, and lies 0.6 Å off the site, and one Ge atom has moved 0.8 Å off its site.", "These energies put the crystal 13 meV per atom above its competing phases of other formulas, which is within the functional's error, so it is taken as level with them, which narrows the chemical potentials' range or fixes them.", "With the Fermi level less than 0.07 eV below the conduction-band bottom its energy is below zero, so it would form until it had pushed the Fermi level back.", "The level (0/−1) is probably shallow, since nearly all of its depth is the correction for the cell's size. Only the nearest neighbours are listed, so longer bonds may be left out.", "The remaining notes are on the crystal's structure and ground state.", "The crystal lies 29 meV per atom above another structure of this formula, one from Alexandria in space group R-3m.", "At its size, the gap in r²SCAN+rVV10 is typically 20 to 40% too narrow, by our tests, and can be under half the real one."]}, "run_times": {"this_property": ["Our DFT code, r²SCAN single point, 2 runs (8 atoms): 8 s (60 k-points) and 13 s (210 k-points) on 4 vCPUs (AMD EPYC).", "Our DFT code, r²SCAN single point with band energies, 3 runs (8 atoms): from 5 s (120 k-points, bands at 4 k-points) to 14 s (60 k-points, bands at 84 k-points) on 4 vCPUs (AMD EPYC), summing to 28 s.", "Our DFT code, HSE06 single point with band energies (8 atoms, 108 k-points, bands at 6 k-points): 1.9 min on 16 vCPUs (AMD EPYC).", "Our DFT code, r²SCAN DFPT Γ-point phonons, permittivity and Born charges with their ground state (8 atoms, 120 k-points, 576-point k-mesh for the density and further k-points of its own for the field's response): 93 s on 16 vCPUs (AMD EPYC).", "pydefect, finite-size charge corrections, 16 runs: 2 s each on 4 vCPUs (Intel Xeon), summing to 32 s.", "Its runs, timed or not, include those on the perfect crystal, and any on an element, but not those behind its hull of competing phases."]}}